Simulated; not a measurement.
{"formula": "LaNiGa2", "space_group": "R-3m", "property": "orbital make-up of the electronic states", "method": {"name": "r²SCAN, with Löwdin's projections of the states", "program": "our DFT code", "known_error": "In our tests on 61 crystals, our DFT code and VASP agreed within 0.05 eV on a centre and 1 point on a share nine times in ten, but another choice of orbitals often changes a share by 10 to 60% of itself, and typically moves a centre by 0.1 eV, or by 0.3 for an early metal's d and 0.7 for a metal's p."}, "notes": ["Our DFT code projects the states on free atoms' orbitals, made orthogonal by Löwdin's method, and our own script averages over energy, so counts and shares are approximate.", "A shell's centre is the mean energy of the middle 80% of its filled states, over all its element's atoms, and its marks are the means around their 10% and 90% points. Its count includes its share of the bonds, so a formally empty shell has one too.", "Energies are from the Fermi level, and states are counted down to −12 eV, or −17 for La 5d, Ga 4s and Ga 4p. A shell may have gaps between its marks, so its centre is a mean and needn't be a level. Weight in a distant band can pull a mark far out, and the centre too.", "Densities of states are of both spins, and are converged to about 5%, except beside narrow peaks and in dips. Those at the Fermi level are averaged over about 0.1 eV, so beside a steep edge they take in its tail.", "The rest of the states lies in shells that aren't named, such as most elements' outer s, or in no orbital, as between the atoms. Most metals' empty p shells aren't projected on, so their neighbours' counts and shares take in part of that weight.", "The d shell of La is wide enough to take in part of the neighbours' states, so its weight in the filled states and at the Fermi level can be too high.", "The f shell of La is empty in the free atom, so its count is mixed in from other states, and its weight in the filled states and at the Fermi level depends much on the projection."], "values": {"filled_shells": {"La 5d": {"electrons_per_atom": 2.1, "centre_eV": -1.73, "lower_mark_eV": -6.2, "upper_mark_eV": -0.2}, "La 4f": {"electrons_per_atom": 0.1, "centre_eV": -1.35, "lower_mark_eV": -4.5, "upper_mark_eV": -0.1}, "Ni 3d": {"electrons_per_atom": 8.8, "centre_eV": -1.74, "lower_mark_eV": -2.8, "upper_mark_eV": -0.9}, "Ga 4s": {"electrons_per_atom": 1.1, "centre_eV": -6.35, "lower_mark_eV": -9.0, "upper_mark_eV": -2.6}, "Ga 4p": {"electrons_per_atom": 2.2, "centre_eV": -2.62, "lower_mark_eV": -7.1, "upper_mark_eV": -0.4}}, "states_at_the_fermi_level_per_eV_per_atom": 0.6, "mean_states_per_eV_per_atom_in_ranges_from_the_fermi_level": {"−1.5 to 0 eV": 0.93, "−0.3 to 0 eV": 0.89, "0 to 0.3 eV": 0.47, "0 to 1.5 eV": 0.46}, "shares_at_the_fermi_level_percent": {"La 5d": 33, "Ga 4p": 33, "Ni 3d": 22, "La 4f": 4, "Ga 4s": 2, "the rest": 5}, "states_at_the_fermi_level_per_eV_per_atom_of_its_element": {"La 5d": 0.8, "La 4f": 0.084, "Ni 3d": 0.53, "Ga 4s": 0.028, "Ga 4p": 0.4}}, "structure": {"cell": {"a": 4.105, "c": 16.453}, "sites": [["La", "3a", 0, 0, 0], ["Ni", "3b", 0, 0, 0.5], ["Ga", "6c", 0, 0, 0.2061]], "relaxed_in": "r²SCAN", "starting_structure": "a calculated one from the Alexandria database"}, "ground_state": {"method": "r²SCAN", "program": "our DFT code", "energy_above_hull_meV_per_atom": 61, "magnetic_order": "none"}, "notes_on_the_results": {"notes": ["Within 1.5 eV of the Fermi level the density of states, per eV and atom and averaged over about 0.1 eV, is highest (3.18) at the lower end of that range. Within 1.5 eV of the Fermi level it is lowest (0.29) at the upper end of that range.", "The remaining notes are on the crystal's structure and ground state.", "The crystal lies 61 meV per atom above another structure of this formula, one from the Materials Project in space group Cmmm."]}, "run_times": {"this_property": ["Our DFT code, r²SCAN single point with density of states (4 atoms, 10×10×10 k-mesh, 19×19×19 k-mesh for the density of states): 17 s on 16 vCPUs (Intel Xeon)."]}}